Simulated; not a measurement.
{"formula": "K2AlF5·H2O", "space_group": "Cmcm", "property": "dielectric response", "method": {"name": "r²SCAN perturbation theory, at 0 K", "program": "dft"}, "notes": ["Harmonic stretches of bonds to H lie several per cent above the real ones.", "Any group that turns in the real crystal, and would add to the static permittivity, is held here in one orientation.", "The indices and the reflectance, at normal incidence, hold well below the gap and above the vibrations, and the polarisability is by Clausius and Mossotti's relation. A single permittivity is a mean over directions, and the single index and the reflectance follow from the mean electronic permittivity. The principal indices are listed lowest first, and the birefringence is their spread.", "Tensors have x along a and y in the plane of a and b, and a Born tensor is that of the atom at its site's listed position, with a row for each direction of the field. An element's sites are numbered in the structure's order.", "The listed frequencies are harmonic, at Γ and transverse, with each degenerate set given once. Stability away from Γ wasn't calculated.", "The remaining notes are on the crystal's structure and ground state.", "The gap in r²SCAN is typically 20 to 30% too narrow, by our tests."], "caution": "Some of these results are doubtful; see the notes after them.", "structure": {"cell": {"a": 9.045, "b": 7.992, "c": 7.489}, "sites": [["K", "8g", 0.2161, 0.2809, 0.25], ["Al", "4a", 0, 0, 0], ["O", "4c", 0, 0.5315, 0.25], ["H", "8f", 0, 0.3938, 0.6474], ["F", "4c", 0, 0.0016, 0.25], ["F", "8e", 0.1967, 0, 0], ["F", "8f", 0, 0.2238, 0.5]], "relaxed_in": "r²SCAN", "starting_structure": "a measured one from the Crystallography Open Database"}, "values": {"static_permittivity": 5.92, "electronic_permittivity": 1.96, "ionic_permittivity": 3.96, "refractive_index": 1.4, "principal_refractive_indices": [1.392, 1.404, 1.404], "birefringence": 0.012, "reflectance_below_the_gap": 0.028, "electronic_polarisability_Å3_per_formula_unit": 7.83, "static_permittivity_tensor": [[6.11, 0, 0], [0, 5.51, 0], [0, 0, 6.13]], "electronic_permittivity_tensor": [[1.94, 0, 0], [0, 1.97, 0], [0, 0, 1.97]], "born_charges_e": [{"site": "K", "mean": 1.17, "tensor": [[1.18, 0.06, 0], [0.05, 1.18, 0], [0, 0, 1.16]]}, {"site": "Al", "mean": 2.81, "tensor": [[2.68, 0, 0], [0, 2.77, 0.07], [0, -0.06, 2.97]]}, {"site": "O", "mean": -0.93, "tensor": [[-0.93, 0, 0], [0, -0.9, 0], [0, 0, -0.95]]}, {"site": "H", "mean": 0.5, "tensor": [[0.36, 0, 0], [0, 0.54, 0.24], [0, 0.23, 0.6]]}, {"site": "F1", "mean": -1.07, "tensor": [[-0.77, 0, 0], [0, -0.78, 0], [0, 0, -1.67]]}, {"site": "F2", "mean": -1.02, "tensor": [[-1.17, 0, 0], [0, -0.94, 0.01], [0, 0.04, -0.94]]}, {"site": "F3", "mean": -1.06, "tensor": [[-0.86, 0, 0], [0, -1.32, -0.11], [0, -0.17, -0.99]]}], "infrared_active_frequencies_cm-1": [93, 100, 124, 139, 140, 147, 152, 192, 198, 216, 228, 230, 245, 272, 324, 365, 384, 399, 458, 523, 536, 627, 629, 644, 733, 1656, 3585, 3617], "permittivity_that_each_adds": [0.42, 0.3, 0.56, 0.19, 0.61, 0.15, 0.53, 0.04, 0.03, 0.01, 0.02, 0.0, 0.01, 0.03, 0.51, 0.01, 0.03, 0.03, 0.05, 0.07, 0.0, 0.0, 0.15, 0.17, 0.03, 0.01, 0.0, 0.01], "other_optical_frequencies_cm-1": [25, 55, 56, 76, 89, 98, 101, 135, 135, 140, 143, 158, 159, 169, 233, 237, 251, 330, 335, 338, 345, 351, 405, 412, 419, 537, 572, 591, 636, 686, 714, 735, 1699, 3572, 3620], "highest_polar_longitudinal_frequency_cm-1": 3638}, "ground_state": {"method": "r²SCAN", "program": "dft", "energy_above_hull_meV_per_atom": 0, "magnetic_order": "none"}, "notes_on_the_results": {"notes": ["Of the 3.96 that the ions add to the mean permittivity, 0.61 comes from the vibration at 140 cm⁻¹ (kinetic energy 64% K and 27% F), 0.56 from that at 124 cm⁻¹ (53% F and 38% K) and 0.53 from that at 152 cm⁻¹ (78% K and 17% F). The lowest vibration that adds 0.1 or more is at 93 cm⁻¹ (55% K, 21% F and 15% O), and adds 0.42. The polar vibrations' mean frequency, weighted by what each adds and taken over inverse squares, is 142 cm⁻¹.", "The lowest optical vibration's kinetic energy is 81% F and 18% K, and the highest one's 92% H.", "The lowest vibration at Γ, at 25 cm⁻¹, is too near zero to tell whether the crystal would distort.", "The structure's symmetry forbids piezoelectricity."], "on_the_method": {"known_error": "In our tests against measurements, in r²SCAN, electronic permittivities of main-group and closed-shell compounds were typically 4% too high (65 crystals), and static ones under 20 were 4% off (85, mostly measured at room temperature), but no tested crystal was molecular or hydrogen-bonded."}}, "run_times": {"this_property": ["r²SCAN DFPT Γ-point phonons, permittivity and Born charges with their ground state (22 atoms, 36 k-points, further k-points of its own for the field's response): 30 s on 16 vCPUs (AMD EPYC)."]}}